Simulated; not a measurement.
{"formula": "C18H20N6O10", "space_group": "C2", "property": "band gap under pressure", "method": {"name": "r²SCAN+rVV10, from cells of slightly less and more volume with the shape and atoms relaxed, at 0 K", "program": "dft", "known_error": "In our tests of r²SCAN on nine mostly stiff crystals without moments, the gap's dE/d ln V was on average 1.0 eV from the measured one and its dE/dP 7 meV per GPa, though a soft crystal's error per GPa can be many times that."}, "notes": ["Its molecules, chains or layers are only weakly bound to one another, so the modulus, and any slope per GPa, is rough.", "The remaining notes are on the crystal's structure and ground state.", "In a crystal of molecules, the gap in r²SCAN+rVV10 was typically 35 to 45% narrower than by G₀W₀ in our tests."], "values": {"gap_slope_with_pressure_meV_per_GPa": -70.3, "gap_slope_with_log_volume_eV": 1.13, "least_direct_gap_slope_with_log_volume_eV": 1.26, "hydrostatic_bulk_modulus_GPa": 16.1}, "structure": {"cell": {"a": 15.534, "b": 4.926, "c": 14.361, "beta": 116.45}, "sites": [["C", "4c", 0.0148, 0, 0.0597], ["C", "4c", 0.0224, 0.7002, 0.7391], ["C", "4c", 0.0288, 0.096, 0.6423], ["C", "4c", 0.0688, 0.1378, 0.3921], ["C", "4c", 0.0751, 0.7371, 0.2961], ["C", "4c", 0.0757, 0.8803, 0.7096], ["C", "4c", 0.1188, 0.9597, 0.3591], ["C", "4c", 0.122, 0.9521, 0.1144], ["C", "4c", 0.179, 0.8578, 0.7486], ["H", "4c", 0.0184, 0.8195, 0.9251], ["H", "4c", 0.0577, 0.5324, 0.7906], ["H", "4c", 0.0703, 0.2331, 0.619], ["H", "4c", 0.0783, 0.2493, 0.9273], ["H", "4c", 0.106, 0.3044, 0.4432], ["H", "4c", 0.1171, 0.5997, 0.2741], ["H", "4c", 0.1452, 0.361, 0.1472], ["H", "4c", 0.2094, 0.3451, 0.893], ["H", "4c", 0.2155, 1.023, 0.7303], ["H", "4c", 0.2378, 0.124, 0.9777], ["O", "4c", 0.0087, 0.2417, 0.9057], ["O", "4c", 0.1562, 0.7269, 0.1143], ["O", "4c", 0.1994, 0.2892, 0.9527], ["O", "4c", 0.2328, 0.3309, 0.6259], ["O", "4c", 0.2463, 0.7317, 0.5723], ["N", "4c", 0.1764, 0.1727, 0.1586], ["N", "4c", 0.2201, 1.0104, 0.3895], ["N", "4c", 0.226, 0.6541, 0.8039]], "relaxed_in": "r²SCAN+rVV10", "starting_structure": "a measured one from the Crystallography Open Database"}, "ground_state": {"method": "r²SCAN+rVV10", "program": "dft", "energy_above_hull_meV_per_atom": 353, "band_gap_eV": 2.1, "magnetic_order": "none"}, "notes_on_the_results": {"notes": ["With 2% less and more volume (steps of 0.02 in ln V), and the shape and atoms relaxed, the pressure changes by +0.36 and −0.29 GPa, which is a bulk modulus of 16.1 GPa. Each 1% of volume changes a by 0.16%, b by 0.23% and c by 0.72%, and the angles too.", "The r²SCAN+rVV10 gap changes by −23 meV when squeezed and by +23 meV when stretched, so dE/d ln V is 1.13 eV and dE/dP is −70.3 meV per GPa.", "The least direct gap changes by −25 meV when squeezed and by +25 meV when stretched, so its dE/d ln V is 1.26 eV and its dE/dP is −77.8 meV per GPa.", "The remaining notes are on the crystal's structure and ground state.", "Its volume ends 9% smaller and its cell's c ends 6% shorter than in the measured structure from which it began. The calculation leaves out thermal and zero-point expansion."]}, "run_times": {"this_property": ["r²SCAN+rVV10 relaxation in a fixed cell, 9 runs (54 atoms, 120 k-points): from 60 s (2 steps) to 4.6 min (11 steps) on 16 vCPUs (Intel Xeon), summing to 27 min.", "r²SCAN+rVV10 single point with band energies, 3 runs (54 atoms, 25 k-points, bands at 36 k-points): 31 to 35 s each on 16 vCPUs (Intel Xeon), summing to 97 s.", "Together these used 7.6 vCPU-hours."]}}